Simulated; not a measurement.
{"formula": "Cs2Bi2ZnS5", "space_group": "Pnma", "property": "refractive index and optical absorption", "method": {"name": "r²SCAN with spin–orbit coupling, by independent particles, with the shift that would give HSE06's gap without the coupling, and without excitons, local fields or phonons", "program": "dft", "known_error": "In our tests it missed 15 measured gaps of compounds of Tl, Pb or Bi by 0.4 eV on average, mostly too low, and eight refractive indices were 4% too high."}, "notes": ["Each transition is smeared by 0.1 eV, which limits how well an onset is placed.", "The remaining notes are on the crystal's structure and ground state.", "Without spin–orbit coupling, the gap in r²SCAN+rVV10 of a compound of Pb, Bi or Po can be far wider than the real one, as it is in PbTe and Bi₂Te₃.", "With spin–orbit coupling a gap in r²SCAN+rVV10 is usually too narrow, so it needn't be nearer the real one than the gap without."], "caution": "Some of these results are doubtful; see the notes after them.", "structure": {"cell": {"a": 15.819, "b": 4.09, "c": 18.151}, "sites": [["Cs", "4c", 0.0059, 0.25, 0.122], ["Cs", "4c", 0.4601, 0.25, 0.8807], ["Bi", "4c", 0.2512, 0.25, 0.5171], ["Bi", "4c", 0.2921, 0.25, 0.1987], ["Zn", "4c", 0.2045, 0.25, 0.8562], ["S", "4c", 0.107, 0.25, 0.7576], ["S", "4c", 0.1401, 0.25, 0.9719], ["S", "4c", 0.2155, 0.25, 0.3451], ["S", "4c", 0.3194, 0.25, 0.6496], ["S", "4c", 0.3672, 0.25, 0.0619]], "relaxed_in": "r²SCAN+rVV10", "starting_structure": "a calculated one from the Materials Project"}, "values": {"refractive_index_at_long_wavelengths": 2.66, "electronic_permittivity": 7.09, "refractive_index_at_589_nm": 3.06, "refractive_index_at_589_nm_by_polarisation": {"along a": 2.76, "along b": 3.19, "along c": 3.22}, "birefringence_at_long_wavelengths": 0.276, "birefringence_at_589_nm": 0.463, "abbe_number": null, "onset_of_direct_absorption_at_1_per_μm_eV": 1.85, "onset_above_band_gap_eV": 0.08, "onset_of_direct_absorption_at_10_per_μm_eV": 2.52, "direct_absorption_at_589_nm_per_μm": 5.2, "efficiency_of_an_ideal_solar_cell_0.5_μm_thick_by_direct_absorption_percent": 24.2}, "ground_state": {"method": "r²SCAN+rVV10", "program": "dft", "energy_above_hull_meV_per_atom": 0, "magnetic_order": "none"}, "notes_on_the_results": {"notes": ["Every transition is moved up by 0.38 eV, which without the coupling would make the least direct gap 2.48 eV, as in HSE06. The coupling narrows r²SCAN's least direct gap by 0.63 eV, to 1.47 eV, which the shift makes 1.85 eV. It narrows r²SCAN's band gap by 0.63 eV, and the same change turns the 2.40 eV in HSE06 into 1.77 eV.", "The absorption at 589 nm is rough: near that height above the edge, a sum on this k-mesh without the coupling is up to 40% off the converged absorption. The absorption that is given below without the coupling is the converged one.", "Some polarisation reaches 1 per μm at 1.85 eV, and at 1.96 eV all of them do, a spread of 0.11 eV. By axis, it is first reached at 1.96 eV along a, 1.89 eV along b and 1.85 eV along c.", "Up to 9 eV, the mean ε₂, smoothed by 0.1 eV, has peaks of 8.6 at 4.4 eV and 8.6 at 5.2 eV.", "Light of 589 nm lies above the direct gap, so the index there is the real part of a complex one, which we haven't tested and which can change fast with the wavelength. The mean index rises by 0.1311 from 656 to 486 nm, for an Abbe number of 15.7, which doesn't count, since the crystal absorbs at or near those wavelengths.", "Sunlight (AM1.5G) offers 20.4 mA/cm² above the band gap of 1.77 eV, of which a film 500 nm thick on a mirror, with no reflection at its front, absorbs 17.9 by direct transitions. With only the radiative loss of a perfect absorber with that gap, a film's efficiency would be 24.2%.", "Without the coupling, by the same functional and shift, absorption would reach 1 per μm at 2.48 eV, which is 0.08 eV above its band gap of 2.40 eV; the spread between polarisations would be 0.54 eV; the index at 589 nm would be 2.82; a film's efficiency would be 12.0%.", "The remaining notes are on the crystal's structure and ground state.", "The ground state's band edges weren't searched for again with spin–orbit coupling, so its gap with that may be too wide."]}, "run_times": {"this_property": ["r²SCAN single point (40 atoms, 8 k-points): 22 s on 4 vCPUs (AMD EPYC).", "r²SCAN single point (40 atoms, 32 k-points): 18 s on 16 vCPUs (AMD EPYC).", "r²SCAN single point with band energies, 2 runs (40 atoms, 8 k-points): 31 s (bands at 37 k-points) and 36 s (bands at 29 k-points) on 16 vCPUs (AMD EPYC).", "HSE06 single point with band energies (40 atoms, 4 k-points, bands at 9 k-points): 46 s on 32 vCPUs (AMD EPYC).", "r²SCAN+SOC single point with band energies (40 atoms, 8 k-points, with a search for the band edges over many further k-points): 50 s on 16 vCPUs (AMD EPYC).", "r²SCAN+SOC single point with independent-particle optics (40 atoms, 24 k-points, 192-point k-mesh for the optics, 770 bands): 24 min on 16 vCPUs (AMD EPYC).", "r²SCAN single point with independent-particle optics, 2 runs (40 atoms, 385 bands): 93 s (20 k-points, 10-point k-mesh for the optics, k·p interpolation between the k-points) and 3.0 min (24 k-points, 192-point k-mesh for the optics) on 16 vCPUs (AMD EPYC).", "Together these used 8.5 vCPU-hours."]}}